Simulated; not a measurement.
{"formula": "Au3Zn2Ga2", "space_group": "C2/m", "property": "Mössbauer parameters", "of": {"nucleus": "197Au"}, "method": {"name": "r²SCAN", "program": "dft", "known_error": "Those of linear gold(I) were 11 to 38% too small, and those of square-planar gold(III) up to 1.9 mm/s off, most of all where the measured one is near zero."}, "notes": ["Spin–orbit coupling is left out, which can move the gradients at and beside Au. In our tests it moved some heavy elements' by next to nothing, and Bi's in Bi₂Se₃ by over half.", "The line was fitted to shifts from −1.47 to +2.45 mm/s, so one outside that range may be further off."], "structure": {"cell": {"a": 8.089, "b": 4.119, "c": 8.081, "beta": 116.28}, "sites": [["Au", "2a", 0, 0, 0], ["Au", "4i", 0.2685, 0, 0.729], ["Zn", "4i", 0.3622, 0, 0.1289], ["Ga", "4i", 0.091, 0, 0.3759]], "relaxed_in": "r²SCAN", "starting_structure": "a calculated one from the Alexandria database"}, "values": {"sites": {"Au1": {"isomer_shift_mm_per_s": null, "quadrupole_splitting_mm_per_s": 1.4, "Vzz_1e21_V_per_m2": 12.9, "asymmetry": 0.33, "Vzz_axis": "at 73° to its shortest bond (to Zn)"}, "Au2": {"isomer_shift_mm_per_s": null, "quadrupole_splitting_mm_per_s": -0.79, "Vzz_1e21_V_per_m2": -7.44, "asymmetry": 0.07, "Vzz_axis": "along its bonds to Ga and Zn"}}}, "ground_state": {"method": "r²SCAN", "program": "dft", "energy_above_hull_meV_per_atom": 59, "magnetic_order": "none"}, "notes_on_the_results": {"notes": ["The parameters are for atoms at rest. Velocities are for the γ ray of 77.3 keV. The splitting has the sign of eQVzz, for the ground level's tabulated quadrupole moment Q of +547 mb (Stone, IAEA, INDC(NDS)-0833, 2021). A site's number counts its element's sites in the structure's order.", "At Au1 the isomer shift comes out as +2.13 mm/s.", "At Au2 the isomer shift comes out as +3.46 mm/s.", "By Löwdin's projections in the DFT code, Au1's d orbitals hold 9.73 electrons, and dxy + dx²−y² − (dxz + dyz)/2 − dz² is +0.02, with z along the axis of Vzz; Au2's d orbitals hold 9.64 electrons, and dxy + dx²−y² − (dxz + dyz)/2 − dz² is +0.01, with z along the axis of Vzz. These counts move charge from anions to cations, so they compare only between sites with like neighbours, and to about 0.03 electron. A positive imbalance makes Vzz more positive, but uneven p orbitals, which aren't counted, often outweigh it.", "The isomer shift is against a source in Pt, from the density at the nucleus by a straight line that is fitted to the measured shifts of 12 sites. It misses those by nearly a fifth of their range, so the shift isn't given as a value."]}, "run_times": {"this_property": ["r²SCAN single point with electric field gradients (7 atoms, 3,200 k-points): 52 s on 16 vCPUs (Intel Xeon).", "r²SCAN single point with electric field gradients on a coarser k-mesh as a check (7 atoms, 1,620 k-points): 24 s on 4 vCPUs (AMD EPYC).", "r²SCAN single point (7 atoms, 720 k-points): 39 s on 4 vCPUs (AMD EPYC).", "Together these used 18 vCPU-minutes."]}}